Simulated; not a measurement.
{"formula": "Ba2Bi2O5", "space_group": "P2_1/c", "property": "point defect", "of": {"defect": "Sn on Bi's site"}, "method": {"name": "HSE06 supercell at one k-point, with the atoms relaxed from where r²SCAN left them after a search in PBEsol, and corrected for its size, with r²SCAN's changes of energy in a larger supercell of 108 atoms", "program": "VASP 6.6.1, with our DFT code for the band gap and the permittivities, and pydefect 0.10.1 for the correction", "known_error": "Twenty donors' levels were 0.13 eV from measured ones on average, but the eight deeper than 0.1 eV were 0.3 off and the worst 1.2; those tests had no larger supercell and no relaxation in the hybrid."}, "notes": ["Charges from +1 to −1 were calculated, in a supercell of 54 atoms whose images lie 9.7 Å apart. There, at one mean-value k-point, away from Γ, VASP relaxed twelve defect structures with PBEsol, and then, with r²SCAN, the best at each charge that the defect held. A relaxation stops, often at its first step in the second functional, once it is predicted to gain under 4 meV more in the first or 8 meV in the second, and that gain is counted. One that runs out of steps may have up to 50 meV left. The size correction (after Kumagai and Oba) uses a static permittivity of 16 to 69 by axis.", "Only the nearest neighbours are listed, so longer bonds may be left out.", "In such a compound of Bi, HSE06's gap may be too wide as well as too narrow, and the levels' depths err with it.", "The remaining notes are on the crystal's structure and ground state.", "With spin–orbit coupling a gap in r²SCAN is usually too narrow, so it needn't be nearer the real one than the gap without."], "caution": "The crystal's structure or ground state is in some doubt; see the notes after the results.", "values": {"host_band_gap_eV": 3.01, "stable_charges": [1, -1], "transition_levels": [{"charges": "+1/-1", "above_valence_band_eV": 1.87, "below_conduction_band_eV": 1.14}]}, "structure": {"cell": {"a": 7.415, "b": 7.543, "c": 6.167, "beta": 100.4}, "sites": [["Ba", "4e", 0.3664, 0.0759, 0.2243], ["Bi", "4e", 0.1293, 0.6199, 0.2298], ["O", "2a", 0, 0, 0], ["O", "4e", 0.3089, 0.7313, 0.961], ["O", "4e", 0.3138, 0.0874, 0.7567]], "relaxed_in": "r²SCAN", "starting_structure": "a calculated one from the Materials Project"}, "ground_state": {"method": "r²SCAN", "program": "our DFT code", "energy_above_hull_meV_per_atom": 0, "magnetic_order": "none"}, "notes_on_the_results": {"notes": ["VASP then relaxed the perfect cell and three of the defect's structures in HSE06, on the same lattice. The perfect cell's atoms moved by up to 0.03 Å, which gained 0.07 eV, and the defect's structures were given the same moves beforehand. The valence-band top is the perfect cell's highest level, moved by r²SCAN's step from its k-point to the true top. The gap of 3.01 eV is HSE06's by our DFT code on r²SCAN's structure, plus the 0.07 eV by which relaxing widened it at the cell's k-point. These values leave out spin–orbit coupling, which narrows the ground state's gap by 0.12 eV.", "With r²SCAN, VASP also relaxed the states that are stable or nearly so in a larger supercell, of 108 atoms whose images lie 12.9 Å apart, and corrected them likewise. That changed their energies by −0.06 eV at +1, +0.02 eV at 0 and −0.02 eV at −1. HSE06 wasn't run in that cell, and its energies at those charges are given the same changes.", "As the Fermi level rises through the gap, the defect's charge goes from +1 to −1. (+1/−1) lies 1.87 eV above the valence-band top and 1.14 eV below the conduction-band bottom. It takes more than one electron at once (negative U), and there the charge 0 lies 0.41 eV higher.", "Counting from the valence-band top, the study from r²SCAN's energies, in HSE06's gap of 2.94 eV on r²SCAN's structure, has (+1/−1) at 1.85 eV.", "At a charge of −1, it has 4 O at 2.02 to 2.55 Å, where Bi had 4 O at 2.06 to 2.45 Å. At a charge of +1, it has 5 O at 2.00 to 2.16 Å, where Bi had 4 O at 2.06 to 2.45 Å, and lies 0.3 Å off the site, and one O atom has moved 1.2 Å towards the defect's site.", "The defect's own relaxation in HSE06 gained 0.03 eV at +1, 0.02 eV at 0 and 0.01 eV at −1.", "The following capture's numbers are only for information, and aren't settled, since one of its two states isn't counted as stable. At a charge of 0 the defect can capture an electron from the conduction-band bottom, which frees 1.54 eV. The atoms then move, by 3.7 amu^½ Å in mass-weighted distance, and give 1.06 eV to phonons, so the emission peaks at 0.48 eV. Of that relaxation, 0.32 eV is the correction for the cell's size, mostly for the ions' polarisation beyond it. The motion and its forces are only those within the cell. By the forces that set off that motion, the phonons' mean energy is 45 meV, and so the Huang–Rhys factor is 23. That makes the band 0.52 eV wide at half its height in the cold, and 0.62 eV at 300 K. The two states' parabolas cross 0.05 eV up, which is the classical barrier to capture without light. Any error in HSE06's gap passes into these energies. This capture is at the level (0/−1), 1.46 eV above the valence-band top and 1.54 eV below the conduction-band bottom. That isn't among the levels above, since the state at a charge of 0 misses being stable by 0.41 eV where it comes nearest. In that state, with one unpaired electron and 72% of the atoms' spin on one Sn and two O, it has 4 O at 1.98 to 2.24 Å, where Bi had 4 O at 2.06 to 2.45 Å.", "The remaining notes are on the crystal's structure and ground state.", "Learned potentials relaxed some other structures of this formula and put them higher, and DFT didn't calculate them, so one may still be lower.", "Without spin–orbit coupling, a wide gap in r²SCAN of an oxide of Bi is typically within about 10% of the measured edge of absorption."]}, "run_times": {"this_property": ["Our DFT code, r²SCAN single point (18 atoms, 36 k-points): 12 s on 4 vCPUs (AMD EPYC).", "Our DFT code, HSE06 single point with band energies (18 atoms, 36 k-points, bands at 6 k-points): 2.6 min on 16 vCPUs (AMD EPYC).", "Our DFT code, r²SCAN single point with band energies (18 atoms, 60 k-points, bands at 4 k-points): 21 s on 4 vCPUs (AMD EPYC).", "Our DFT code, r²SCAN DFPT Γ-point phonons, permittivity and Born charges with their ground state (18 atoms, 48 k-points, further k-points of its own for the field's response): 74 s on 16 vCPUs (AMD EPYC).", "Our DFT code, r²SCAN DFPT Γ-point phonons with their ground state (18 atoms, 160 k-points): 1.9 min on 16 vCPUs (AMD EPYC).", "pydefect, finite-size charge corrections, 17 runs: 2 to 3 s each on 4 vCPUs (AMD EPYC), summing to 47 s.", "Its runs, timed or not, include those on the perfect crystal, and the semilocal search for the defect's structures."]}}